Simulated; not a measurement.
{"formula": "La3YBi3", "space_group": "P2_13", "property": "Bader charges", "method": {"name": "r²SCAN+rVV10, with Bader's analysis of the density", "program": "our DFT code", "known_error": "In our tests on over 100 crystals, our DFT code's and VASP's mean charges of an element differed by 0.01 e in the median, and by about 0.3 e at most, in perchlorates, where our DFT code's match a calculation with all the electrons."}, "notes": ["A Bader charge is not an oxidation state: in a salt it's usually smaller, and in an alloy it also counts how the atoms share the space.", "Our own script averages the atoms' charges, and gives any maximum of the density on a bond between two like atoms of a non-metal or metalloid to those atoms.", "Electrons between the atoms, as in an electride, count as an atom's unless the density has a maximum there.", "The values leave out spin–orbit coupling."], "caution": "The crystal's structure or ground state is in some doubt; see the notes after the results.", "values": {"mean_charges_e": {"La": 1.26, "Y": 1.47, "Bi": -1.75}, "mean_basin_volumes_Å3": {"La": 26.3, "Y": 20.3, "Bi": 44.1}}, "structure": {"cell": {"a": 9.747}, "sites": [["La", "4a", 0.0712, 0.0712, 0.0712], ["La", "4a", 0.3175, 0.3175, 0.3175], ["La", "4a", 0.5732, 0.5732, 0.5732], ["Y", "4a", 0.8226, 0.8226, 0.8226], ["Bi", "12b", 0.0074, 0.7482, 0.1208]], "relaxed_in": "r²SCAN+rVV10", "starting_structure": "a calculated one from the Alexandria database"}, "ground_state": {"method": "r²SCAN+rVV10", "program": "our DFT code", "energy_above_hull_meV_per_atom": 49, "magnetic_order": "ferromagnetic"}, "notes_on_the_results": {"notes": ["The remaining notes are on the crystal's structure and ground state.", "DFT often gives a metal weak moments that the real one lacks, so this one's may not be real."]}, "run_times": {"this_property": ["Our DFT code, r²SCAN+rVV10 single point with Bader charges (28 atoms, 128 k-points, spin-polarised): 8.3 min on 16 vCPUs (Intel Xeon)."]}}